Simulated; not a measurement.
{"film": "amorphous silicon oxycarbide with 9% C and no H", "guest": "Sn", "charge": "0", "method": "Plane-wave PAW DFT in our DFT code, at Γ, in fixed periodic cells with one added atom of the guest. Many starts were proposed by a learned potential, and r²SCAN found every structure here, with a cutoff of 330 eV, coarse grids and a held total spin. Energies are single points at those structures, with a free spin and the program's search for lower electronic states, in r²SCAN, r²SCAN+rVV10 and PBEsol at 570 eV, and in HSE06 and DD-PBE0 at 510 eV. (The cutoffs are smooth, and the program's warnings quote their upper ends, 10% higher.) Another method may prefer another site, spin or path than r²SCAN's. DD-PBE0 is PBE0 with 1/ε∞ of exact exchange, here 0.39. A full shell with a wide gap was tested for a magnetic state only in r²SCAN. There is no spin–orbit coupling, and no thermal or zero-point term. A cell's highest filled and lowest empty Kohn–Sham levels are given where they lie at the guest, shifted for its images, which can put them outside the gap.", "cells": "The film is modelled by 5 periodic cells, with no surface, which were chosen from 12 for a low energy and a wide gap. Each was built from chosen groups, with no dangling bond, by Wooten, Winer and Weaire's bond switching on our own rough springs, at a chosen 2.3 g/cm³, so its chemistry is assumed, and a deposited film has more defects. The learned potential PET-MAD-S 1.6 then relaxed each, with or without a brief anneal, and kept whichever of 50 or more local disturbances lowered it, and r²SCAN+rVV10 relaxed it to zero stress. This record uses 3 of them.", "check_against_measurements": "This film and charge haven't been checked. In the method's main check, which it missed, singly charged ions' barriers in SiO₂ and As₂Se₃ were about a quarter too low. Six looser comparisons were from 56% too low to 31% too high, and four disputed or doubtful measurements were missed by factors of 2 to 9.", "known_errors": "Cells' barriers scatter by a median 21% of their mean. A missed chain leaves a barrier too high, and a missed site too low. Searched twice as hard from another seed, 11 barriers under 2.8 eV moved by a mean of 7% (37% at worst). Higher ones are usually too high: 11 moved by a mean of 12% (39% at worst), mostly downwards. The RPA, at r²SCAN's structures, differed from 113 full shells' barriers by a mean of 4%, and VASP's r²SCAN from 14 barriers by 1%. In cells four times as large, 9 barriers at charge +1 moved by a mean of 1.4%, and 3 other saddles weren't found again. Real films have rarer and deeper traps, and other defects, than a few small cells do.", "film_alone": {"atoms_in_a_cell": {"Si": 42, "C": 10, "O": 64}, "density_g_per_cm3": 2.38, "r²SCAN_permittivity_at_Γ_as_a_median_of_three_cells": {"static": 4.67, "optical": 2.57}, "gap_at_Γ_eV": {"r²SCAN": 5.34, "r²SCAN+rVV10": 5.29, "PBEsol": 4.69, "HSE06": 6.15, "DD-PBE0": 8.11}}, "definitions": "A cell's barrier is the highest top on the lowest chain of hops found that takes the guest from its lowest site to a site at least 10 Å away, and counts from the lowest site. The search, in r²SCAN, pulled the guest from the low sites in many directions, ran elastic bands between some of them, converged the saddles that mattered, and relaxed to both sides of each. The other methods were run only at the first site and r²SCAN's one or two highest tops, so they can miss their own highest. It's that atom's own barrier, with no field and no other defect. The charge is the whole cell's, and the barrier has no correction for its images. The film's strain energy is that of its atoms as they stand, with the guest taken away, over the untouched film. Its lasting change compares the last site with the first, each emptied and relaxed. Two of the film's atoms count as bonded up to 0.33 Å over their covalent radii's sum, unless both are Si, Ge, B or P and they share two or more N, O or C neighbours. A bond is listed as broken or made only if their distance also changes by over 0.5 Å, and a metal's contacts with metals, Si or Ge aren't listed.", "this_charge's_mean_energy_over_the_stablest_at_mid-gap_eV": {"r²SCAN": 0.0, "HSE06": 0.0}, "mean_barrier_eV": {"r²SCAN": 3.31, "r²SCAN+rVV10": 3.25, "PBEsol": 2.96, "HSE06": 3.38, "DD-PBE0": 3.46}, "methods_spread_percent_of_r²SCAN's": 15, "methods_agree_on_the_cells'_order": true, "rates": {"about": "log₁₀ of the rate a second of such a move, from each method's mean barrier, with an assumed prefactor of 10¹³ a second, no field, and the film and the charge unchanged. An error of 0.2 eV is 1.5 powers of ten at 400 °C.", "100 °C": {"r²SCAN": -31.7, "r²SCAN+rVV10": -30.9, "PBEsol": -27.0, "HSE06": -32.7, "DD-PBE0": -33.7, "r²SCAN's_slowest_and_fastest_cells": [-46.8, -16.6]}, "400 °C": {"r²SCAN": -11.8, "r²SCAN+rVV10": -11.3, "PBEsol": -9.2, "HSE06": -12.3, "DD-PBE0": -12.9, "r²SCAN's_slowest_and_fastest_cells": [-20.2, -3.4]}}, "by_cell": {"cell 1": {"search": "14 paths that a learned potential proposed, 912 pulls (116 of them drawing together atoms of the film that had lost a bond) and 16 bands met 166 sites and 61 converged saddles, in 28,152 force calls, of which the last 14,173 gained little or nothing.", "barrier_eV": {"r²SCAN": 4.43, "r²SCAN+rVV10": 4.35, "PBEsol": 3.86, "HSE06": 4.49, "DD-PBE0": 4.6}, "r²SCAN": {"lowest_site": {"film's_bonds_changed": {"broken": {"Si–O": 1}}, "neighbours_Å": "O 2.04, O 2.62, Si 2.70", "guest's_Bader_charge_e": 1.04, "cell's_moment_μB": 0, "highest_filled_level": {"over_the_film's_valence_edge_eV": 1.71, "share_on_the_guest": 0.38}, "lowest_empty_level": {"over_the_film's_valence_edge_eV": 4.46, "share_on_the_guest": 0.58}, "film's_strain_energy_eV": 4.06, "atoms_within_3.6_Å_of_the_guest_xyz": "O 1.30 1.27 0.92; O -1.16 1.89 -1.41; Si -1.51 0.29 2.22; Si 2.06 0.98 2.30; Si -1.99 1.16 -2.64; O -1.11 -0.97 3.23"}, "highest_top": {"distance_from_the_lowest_site_Å": 8.1, "film's_bonds_changed_since_then": {"broken": {"Si–C": 1}, "made": {"Si–O": 1}}, "neighbours_Å": "O 2.17, Si 2.51, O 2.60", "guest's_Bader_charge_e": 0.95, "cell's_moment_μB": 0, "highest_filled_level": {"over_the_film's_valence_edge_eV": 3.01, "share_on_the_guest": 0.3}, "lowest_empty_level": {"over_the_film's_valence_edge_eV": 4.33, "share_on_the_guest": 0.48}, "film's_strain_energy_eV": 3.83, "atoms_within_3.6_Å_of_the_guest_xyz": "O -1.98 -0.38 -0.78; Si 0.12 -1.00 2.30; O -1.42 2.05 0.73; O 1.32 1.25 -1.99; O 2.82 0.70 0.20; O 1.79 -1.03 2.06; O -0.11 -2.84 -0.71; C -2.39 -0.41 1.89; Si -2.89 -1.19 0.42; Si 2.56 1.66 -1.07; Si -2.47 0.66 -2.01; O -1.13 1.16 -2.83; Si 0.13 2.18 -2.55; Si -2.53 1.35 1.77; Si 3.09 -0.36 1.41; O 0.02 0.13 3.54; Si 0.41 -3.48 0.71"}, "hops": [{"top_eV": 2.13, "neighbours_at_the_top_Å": "none (the nearest is O at 2.79)", "next_site_eV": 2.38, "neighbours_there_Å": "O 2.60, O 2.63", "guest_moves_Å": 6.9, "film's_largest_move_Å": 1.4, "lesser_sites_passed": 2}, {"top_eV": 2.99, "top_is": "the highest point of a pull or a band, as no saddle converged", "neighbours_at_the_top_Å": "O 2.36, O 2.37", "next_site_eV": 2.6, "neighbours_there_Å": "O 2.23, O 2.51", "guest_moves_Å": 1.2, "film's_largest_move_Å": 0.8}, {"top_eV": 3.06, "neighbours_at_the_top_Å": "O 2.26, O 2.38, O 2.50", "next_site_eV": 2.76, "neighbours_there_Å": "O 2.31, O 2.36, O 2.38, Si 2.85", "guest_moves_Å": 0.8, "film's_largest_move_Å": 1.0}, {"top_eV": 4.43, "neighbours_at_the_top_Å": "O 2.17, Si 2.51, O 2.60", "next_site_eV": 2.5, "neighbours_there_Å": "O 2.46, O 2.53, Si 2.68", "guest_moves_Å": 4.8, "film's_largest_move_Å": 1.1, "lesser_sites_passed": 1}, {"top_eV": 2.7, "neighbours_at_the_top_Å": "O 2.38", "next_site_eV": 2.29, "neighbours_there_Å": "O 2.27, Si 2.58, O 2.58", "guest_moves_Å": 1.9, "film's_largest_move_Å": 0.7}], "film's_bonds_changed_at_the_end": {"made": {"Si–O": 1}}, "lasting_change_in_the_film_eV": 0.0}}, "cell 2": {"search": "209 pulls and 28 bands met 59 sites and 22 converged saddles, in 7,615 force calls, of which the last 4,064 gained little or nothing.", "barrier_eV": {"r²SCAN": 2.19, "r²SCAN+rVV10": 2.15, "PBEsol": 2.2, "HSE06": 2.26, "DD-PBE0": 2.22}, "r²SCAN": {"lowest_site": {"film's_bonds_changed": {"broken": {"Si–O": 1}}, "neighbours_Å": "O 1.99, Si 2.70", "guest's_Bader_charge_e": 1.09, "cell's_moment_μB": 0, "highest_filled_level": {"over_the_film's_valence_edge_eV": 1.47, "share_on_the_guest": 0.35}, "lowest_empty_level": {"over_the_film's_valence_edge_eV": 4.17, "share_on_the_guest": 0.61}, "film's_strain_energy_eV": 4.71, "atoms_within_3.6_Å_of_the_guest_xyz": "O -1.28 1.20 0.93; Si -1.14 -0.02 -2.44; O 1.19 2.19 -1.25; O 0.43 -0.31 -3.00; Si -2.52 2.11 0.47"}, "highest_top": {"distance_from_the_lowest_site_Å": 7.7, "film's_bonds_changed_since_then": {"made": {"Si–O": 1}}, "neighbours_Å": "O 2.57", "guest's_Bader_charge_e": 0.23, "cell's_moment_μB": 0.0, "guest's_Hirshfeld_moment_μB": 0.15, "highest_filled_level": {"over_the_film's_valence_edge_eV": 3.6, "share_on_the_guest": 0.73}, "lowest_empty_level": {"over_the_film's_valence_edge_eV": 4.87, "share_on_the_guest": 0.59}, "film's_strain_energy_eV": 0.51, "atoms_within_3.6_Å_of_the_guest_xyz": "O 0.06 -1.41 -2.15; O 0.57 -2.70 0.10; Si -1.56 -1.19 -2.43; Si 0.62 -2.77 -1.52; O -1.65 0.34 -2.88; O -0.28 2.49 -2.27; O -2.56 1.96 -1.07; Si -1.78 1.87 -2.50"}, "hops": [{"top_eV": 2.12, "neighbours_at_the_top_Å": "O 2.47", "next_site_eV": 0.3, "neighbours_there_Å": "O 2.03, Si 2.66", "guest_moves_Å": 1.0, "film's_largest_move_Å": 2.2, "lesser_sites_passed": 3}, {"top_eV": 1.51, "neighbours_at_the_top_Å": "none (the nearest is O at 2.71)", "next_site_eV": 2.0, "neighbours_there_Å": "O 2.29", "guest_moves_Å": 5.5, "film's_largest_move_Å": 1.2, "lesser_sites_passed": 2}, {"top_eV": 2.19, "neighbours_at_the_top_Å": "O 2.57", "next_site_eV": 1.96, "neighbours_there_Å": "O 2.43, O 2.50, Si 2.64", "guest_moves_Å": 3.5, "film's_largest_move_Å": 0.4, "lesser_sites_passed": 1}, {"top_eV": 2.02, "neighbours_at_the_top_Å": "O 2.45", "next_site_eV": 1.84, "neighbours_there_Å": "O 2.45, Si 2.87", "guest_moves_Å": 1.5, "film's_largest_move_Å": 0.6}], "film's_bonds_changed_at_the_end": {"made": {"Si–O": 1}}, "lasting_change_in_the_film_eV": 0.0}}, "cell 3": {"search": "16 paths that a learned potential proposed, 597 pulls (139 of them drawing together atoms of the film that had lost a bond) and 20 bands met 144 sites and 68 converged saddles, in 20,364 force calls, of which the last 7,382 gained little or nothing.", "barrier_eV": {"r²SCAN": 3.32, "r²SCAN+rVV10": 3.25, "PBEsol": 2.82, "HSE06": 3.41, "DD-PBE0": 3.55}, "r²SCAN": {"lowest_site": {"film's_bonds_changed": {"broken": {"Si–O": 1, "Si–C": 1}, "made": {"Si–Si": 1}}, "neighbours_Å": "O 2.00, C 2.26", "guest's_Bader_charge_e": 1.3, "cell's_moment_μB": 0, "highest_filled_level": {"over_the_film's_valence_edge_eV": 0.88, "share_on_the_guest": 0.26}, "lowest_empty_level": {"over_the_film's_valence_edge_eV": 4.36, "share_on_the_guest": 0.61}, "film's_strain_energy_eV": 4.57, "atoms_within_3.6_Å_of_the_guest_xyz": "O -0.31 0.92 -1.75; C -1.54 -1.37 -0.91; O 1.04 -1.86 -1.70; Si -0.58 -2.15 -2.22; Si -2.07 -2.51 0.37; Si -0.04 0.49 -3.28; O -2.69 0.80 1.83; Si -3.15 -0.73 -1.57"}, "highest_top": {"distance_from_the_lowest_site_Å": 9.8, "film's_bonds_changed_since_then": {"broken": {"Si–Si": 1}, "made": {"Si–O": 1, "Si–C": 1}}, "neighbours_Å": "O 2.25, O 2.46", "guest's_Bader_charge_e": 0.72, "cell's_moment_μB": 0, "lowest_empty_level": {"over_the_film's_valence_edge_eV": 4.01, "share_on_the_guest": 0.41}, "film's_strain_energy_eV": 2.46, "atoms_within_3.6_Å_of_the_guest_xyz": "O 0.49 -0.86 2.02; O -2.24 -0.32 -0.95; O 1.80 -2.13 0.16; Si 0.62 0.87 2.64; Si -1.76 -1.98 -1.04; O 2.13 2.15 -0.56; O 0.22 0.80 -2.98; Si 1.52 -2.08 1.76; O -1.24 -3.07 0.07; O -0.16 3.49 0.29; O 0.89 2.52 2.39; Si 1.03 3.34 -0.81"}, "hops": [{"top_eV": 2.82, "neighbours_at_the_top_Å": "O 2.45, O 2.45", "next_site_eV": 0.71, "neighbours_there_Å": "O 2.19, O 2.32, Si 2.65", "guest_moves_Å": 2.2, "film's_largest_move_Å": 1.7, "lesser_sites_passed": 1}, {"top_eV": 2.2, "neighbours_at_the_top_Å": "O 2.44", "next_site_eV": 1.27, "neighbours_there_Å": "O 2.02, Si 2.59", "guest_moves_Å": 4.0, "film's_largest_move_Å": 1.5, "lesser_sites_passed": 5}, {"top_eV": 2.25, "neighbours_at_the_top_Å": "O 2.64", "next_site_eV": 0.72, "neighbours_there_Å": "O 2.07, O 2.58, Si 2.62", "guest_moves_Å": 3.6, "film's_largest_move_Å": 1.2}, {"top_eV": 3.12, "neighbours_at_the_top_Å": "Si 2.70", "next_site_eV": 1.71, "neighbours_there_Å": "O 2.03, Si 2.66", "guest_moves_Å": 6.2, "film's_largest_move_Å": 1.1, "lesser_sites_passed": 3}, {"top_eV": 3.02, "neighbours_at_the_top_Å": "O 2.44", "next_site_eV": 1.54, "neighbours_there_Å": "O 2.31, O 2.46, Si 2.63", "guest_moves_Å": 1.4, "film's_largest_move_Å": 1.2}, {"top_eV": 3.32, "neighbours_at_the_top_Å": "O 2.25, O 2.46", "next_site_eV": 2.36, "neighbours_there_Å": "O 2.03, O 2.43, Si 2.63", "guest_moves_Å": 3.3, "film's_largest_move_Å": 1.6, "lesser_sites_passed": 3}], "film's_bonds_changed_at_the_end": {"broken": {"Si–Si": 1, "Si–O": 1}, "made": {"Si–O": 1, "Si–C": 1}}, "lasting_change_in_the_film_eV": -1.58}}}, "doubts": ["Some of these results are doubtful; see the notes after them."], "notes_on_the_results": {"doubts": ["At the highest top in cell 2, the state in DD-PBE0 has a moment of about 2 μB, but the structure was found with 0.", "At the highest top in cell 2, the program questions the state or energy in DD-PBE0 (unconfirmed_state)."]}, "run_times": ["further relaxations at one charge, in r²SCAN at the searches' cutoff, in our DFT code, 3 runs (117 atoms): 856 to 3,298 s each on 8 vCPUs (AMD EPYC, Intel Xeon).", "a stretch of the search for hops, in r²SCAN at the searches' cutoff, in our DFT code, 9 runs (117 atoms): 2,521 to 7,832 s each on 16 vCPUs (AMD EPYC, Intel Xeon, Intel Xeon 6975P-C).", "searches for saddles and their ends with a learned potential, and not DFT, 4 runs (117 atoms): 250 to 447 s each on one shared H100.", "saddles from proposed paths, in r²SCAN at the searches' cutoff, in our DFT code, 2 runs (117 atoms): 7,017 to 7,024 s each on 8 vCPUs (AMD EPYC).", "a stretch of the search for hops, in r²SCAN at the searches' cutoff, in our DFT code, 2 runs (117 atoms): 822 to 1,838 s each on one H100.", "single points in r²SCAN, with the search for lower states, in our DFT code, 10 runs (116 to 117 atoms): 143 to 1,014 s each on 8 vCPUs (AMD EPYC, AMD EPYC 9755).", "single points in r²SCAN, then r²SCAN+rVV10, then PBEsol, with the search for lower states, in our DFT code, 7 runs (117 atoms): 114 to 912 s each on 8 vCPUs (AMD EPYC, AMD EPYC 9755).", "single points in HSE06, then DD-PBE0, with the search for lower states, in our DFT code, 7 runs (117 atoms): 27 to 65 s each on one H100.", "relaxations of the film with the guest taken out, in r²SCAN at the searches' cutoff, in our DFT code, 3 runs (116 atoms): 140 to 239 s each on 4 vCPUs (AMD EPYC 9755).", "bands that could complete a lower chain, in r²SCAN at the searches' cutoff, in our DFT code, 3 runs (117 atoms): 52 to 75 s each on one H100."]}